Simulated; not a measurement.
{"subject": "A step of wet etching: the Si–O bond of Si(OH)₃–OTi(OH)₃, attacked in water by H₃O⁺ (hydrolysis), with 3 further water molecules", "context": "The cluster is a free molecule that stands for one site of a silicate of Ti, with no lattice to hold it. A metal starts with at most four neighbours here, fewer than it has in many solids, and so may react far more easily than its film. Its levels include its uptake of water, which is taken to be fast, so they aren't like for like with a nonmetal's. It can take up only the case's own few waters, which it shares with any second metal, so it may still have too few. The etchant is met in acid baths. Clusters and etchants are crossed systematically, so this needn't be a workable etch, and one step's rate isn't a film's etch rate.", "cluster_smiles": "[OH][Ti]([OH])([OH])[O:2][Si:1](O)(O)O", "etchant_smiles": "[OH3+:3]", "numbered_atoms": "1 is the centre, 2 leaves it, and 3 or an atom like it attacks. Protons on N, O, S and halogens are free to move, so the names are of the starting forms.", "total_charge": 1, "method": {"search": "A learned potential (OrbMol-v2), with a correction for the solvent that we fitted to DFT, searched at random for the complexes, intermediates and saddles, with protons passing directly or by way of the other molecules. It kept only paths on which the named etchant breaks the named bond, though a water may bind the centre too, and which leave the cluster's other bonds whole. So an attack by another of the molecules, on another bond or on a capping group may be faster. It also left out structures with a further bridge to a metal, which can be much lower. Most of that search ran on a quicker network that we taught to copy the potential, which then refined the lowest. A second search tried more of the waters on each metal, and other ways of sharing them and their protons, at the minima and saddles of the likelier paths, and a third did so again at those that then seemed to decide the barrier. DFT converged those that seemed clearly lower, and ωB97M-V chose among them. B3LYP-D4 binds each of a metal's ligands about 10 kJ/mol more weakly than ωB97M-V. That, and its liking for H₃O⁺, were then allowed for in choosing those forms, the paths and the side wells. All structures are closed shells, so no path by way of radicals, or of the solid's own electrons and holes, was searched.", "structures_and_vibrations": "B3LYP-D4 in PySCF, in a C-PCM continuum of water with SMD's radii (but at least 2 Å for metals), then converged the lowest candidates, followed each saddle downhill to both its ends by relaxations in short steps, and gave the vibrations, by differences of its forces. Its basis is def2-SVP on H to F, and def2-TZVP on heavier atoms without the main groups' f functions, with diffuse functions on N, chalcogens and halogens. Every structure, vibration and energy here is from DFT or beyond. ", "energies": "Final energies are single points by PySCF, in the def2-TZVPD basis with density fitting, in SMD's continuum of water at 25 °C, with SMD18's radii for Br and I and at least 2 Å for each metal. Elements past Kr have def2's scalar-relativistic core potentials, and there is no other relativity, no spin–orbit coupling and no counterpoise correction. The second continuum is C-PCM, with 1.2 times the van der Waals radii (1.32 Å for H, and at least 2.4 Å for metals) and no surface tensions. The values in a vacuum are on the same structures. There most ions with two or more negative charges don't bind their last electrons, which only the basis holds in. CCSD(T) is a composite estimate of its basis limit in a vacuum, with ωB97M-V's solvation energy added: Hartree–Fock in quadruple zeta, MP2's correlation extrapolated from triple and quadruple zeta (both by PySCF), and Psi4's DLPNO-CCSD(T) less its local MP2 in triple zeta, with its normal cut-offs, but for a tight one on pairs and looser ones on triples. The bases are jun-cc-pV(n+d)Z for H, B to F and Al to Cl, cc-pwCVnZ for the d block, and aug-cc-pwCVnZ less its highest diffuse shell for the heavier p block, with core potentials from Cu on. The d block's outer cores and the heavier p block's d shells are correlated, and other cores are frozen. On 14 small reactions of ours, the local approximation was 0.014 eV (0.6% of their mean size) from canonical CCSD(T) on average, and at most 0.04 eV (3%), and bound every complex a little too weakly.", "charges_and_bond_orders": "Charges, Wiberg's bond orders (both in intrinsic atomic orbitals) and frontier levels are ωB97M-V's in SMD. Atoms are numbered by their lines in that point's own structure, and angles are in degrees.", "free_energies": "A free energy adds to each method's energy the zero-point and thermal terms of a rigid rotor and harmonic oscillator, with Grimme's free-rotor entropy for soft modes, at 1 mol/L. Each state is the lowest arrangement that was found for it, with no symmetry number or entropy of conformers, so values are for one bond. Changes of conformer and of hydrogen bonds, the moves of protons away from an intermediate's centre or within the reactants' and products' complexes, and a metal's uptake of water are all taken to be fast.", "barriers_and_rates": "The barrier is the largest rise in free energy along the path, from the separate reactants, their complex, or any intermediate that is reached before that rise's top. B3LYP-D4, with estimated thermal terms, judges which minima off the path are so reached. But where such a minimum seemed deep enough to raise the barrier, and its way in lay within about 30 kJ/mol of that top, ωB97M-V at 25 °C settles it for all methods. Every method's barrier is along the path that is lowest by ωB97M-V, which needn't be its own lowest. Rates are Eyring's, with no tunnelling or recrossing. The continuum is that of pure water at 25 °C at every temperature, which is a rough stand-in for a hot or concentrated bath, and its own entropy is counted in the energy. Bringing molecules together costs a gas's entropy here, so a barrier from the separate reactants probably grows too fast with temperature, by roughly 15 kJ/mol in 100 K, and these rates give no reliable activation energy."}, "known_errors": "These calculations missed their check against measurements, in every method. On 31 measured rates of molecules in water, ωB97M-V's barriers are 13 kJ/mol (17%) off on average, which is over a hundredfold in rate. It orders 49 of 53 clearly different pairs of molecules' rates rightly, but its differences are about as far off as the measured ones are large. Against 19 etch rates of Si, Ge and their compounds, each taken as one site's barrier, it's 27 kJ/mol (30%) off, and orders only 16 of 21 clear pairs rightly, so it doesn't predict selectivities. Its 22 activation energies are 30 kJ/mol (51%) too low on average. No molecule tested an oxidation, fluoride's attack on Si, or any bond of Si or Ge but Si–O, and nothing tested HfO₂, ZrO₂, a low-k film or any III–V compound but AlN. For Si–O bonds, ωB97M-V's barriers are 13 kJ/mol (19%) too high on average for four methylsiloxanes with H₃O⁺ and OH⁻, but 30 (30%) too low against six etch rates of silica. Water's own path also runs in such a bath, so a barrier above water's doesn't mean that this etchant slows the step. In our own tests, three new searches in place of the one, with an earlier and less thorough way of following them up, moved 102 barriers by 4 kJ/mol (6%) on average, 13 of them by over 10, and by at most 26. Converging and vibrating the structures again in a triple-zeta basis on every atom moved 21 smaller cases' barriers by 1.2 kJ/mol (1.4%) on average, and by at most 4. The forces leave out the grid's response. Adding it, on a finer grid, moved 34 structures' free energies by 0.3 kJ/mol on average (0.4% of a typical barrier), and by at most 3.", "separate_reactants": {"about": "The zero of every level is the cluster alone at 1 mol/L, and the etchant together with its waters at 1 mol/L, each in the continuum. Its metal has taken up no more water there, so the other levels include any that it then binds.", "cluster": {"centre": "Si2", "centre's_charge": 1.95, "centre's_neighbours": [{"atoms": "Si2–O5", "group": "O(Ti), which leaves", "length_ang": 1.634, "bond_order": 0.74, "charge": -0.91, "hydrogen_bonds_accepted": 0}, {"atoms": "Si2–O1", "group": "OH", "length_ang": 1.634, "bond_order": 0.75, "charge": -0.92, "hydrogen_bonds_accepted": 0, "angle_from_the_leaving_atom": 112}, {"atoms": "Si2–O3", "group": "OH", "length_ang": 1.634, "bond_order": 0.74, "charge": -0.92, "hydrogen_bonds_accepted": 0, "angle_from_the_leaving_atom": 112}, {"atoms": "Si2–O4", "group": "OH", "length_ang": 1.641, "bond_order": 0.74, "charge": -0.93, "hydrogen_bonds_accepted": 0, "angle_from_the_leaving_atom": 107}], "highest_filled_eV": -11.263, "lowest_empty_eV": 0.496}, "etchant_with_its_waters": {"molecules": "H₃O⁺ + 3 H₂O", "highest_filled_eV": -12.24, "imaginary_modes_counted_as_real_per_cm": ["30i"]}}, "mechanism": "associative: the centre takes a new group, and the bond breaks afterwards", "lowest_path_found": [{"point": "the reactants' complex", "molecules": "SiTiH₁₁O₉⁺ + 2 H₂O", "free_energy_at_25_C_kJ_per_mol": {"ωB97M-V": -8.8, "PBE0-D3(BJ)": 6.2, "r²SCAN-D4": 2.2, "LC-ωPBE-D3(BJ)": -3.3, "ωB97M-V in C-PCM": -14.8}, "energy_without_thermal_terms_by_ωB97M-V_kJ_per_mol": -97.6, "centre": "Si6", "centre's_charge": 1.94, "centre's_neighbours": [{"atoms": "Si6–O5", "group": "O(Ti), which leaves", "length_ang": 1.594, "bond_order": 0.83, "charge": -0.94, "hydrogen_bonds_accepted": 0}, {"atoms": "Si6–O7", "group": "OH", "length_ang": 1.648, "bond_order": 0.7, "charge": -0.89, "hydrogen_bonds_accepted": 1, "angle_from_the_leaving_atom": 108}, {"atoms": "Si6–O8", "group": "OH", "length_ang": 1.64, "bond_order": 0.75, "charge": -0.91, "hydrogen_bonds_accepted": 0, "angle_from_the_leaving_atom": 115}, {"atoms": "Si6–O9", "group": "OH", "length_ang": 1.653, "bond_order": 0.7, "charge": -0.89, "hydrogen_bonds_accepted": 1, "angle_from_the_leaving_atom": 107}]}, {"point": "saddle 1", "what": "Between the two ends of its descents, Si6–O13 forms and H25 moves from O13 to O1.", "unstable_mode_per_cm": "661i", "that_mode_mostly_changes": ["O13–H25", "O1–H25"], "free_energy_at_25_C_kJ_per_mol": {"ωB97M-V": 44.8, "PBE0-D3(BJ)": 52.9, "r²SCAN-D4": 36.8, "LC-ωPBE-D3(BJ)": 47.1, "ωB97M-V in C-PCM": 37.8}, "energy_without_thermal_terms_by_ωB97M-V_kJ_per_mol": -42.5, "centre": "Si6", "centre's_charge": 1.87, "centre's_neighbours": [{"atoms": "Si6–O5", "group": "O(Ti), which leaves", "length_ang": 1.696, "bond_order": 0.62, "charge": -0.78, "hydrogen_bonds_accepted": 0}, {"atoms": "Si6–O7", "group": "OH", "length_ang": 1.741, "bond_order": 0.58, "charge": -0.9, "hydrogen_bonds_accepted": 1, "angle_from_the_leaving_atom": 94}, {"atoms": "Si6–O8", "group": "OH", "length_ang": 1.693, "bond_order": 0.66, "charge": -0.89, "hydrogen_bonds_accepted": 1, "angle_from_the_leaving_atom": 112}, {"atoms": "Si6–O9", "group": "OH", "length_ang": 1.667, "bond_order": 0.73, "charge": -0.91, "hydrogen_bonds_accepted": 0, "angle_from_the_leaving_atom": 120}, {"atoms": "Si6–O13", "group": "OH", "length_ang": 1.86, "bond_order": 0.46, "charge": -0.8, "hydrogen_bonds_accepted": 1, "angle_from_the_leaving_atom": 86}], "other_changing_bonds": [{"atoms": "O1–H25", "length_ang": 1.168, "bond_order": 0.45}, {"atoms": "O13–H25", "length_ang": 1.25, "bond_order": 0.38}]}, {"point": "intermediate 1", "what": "an adduct", "molecules": "SiTiH₁₃O₁₀⁺ + H₂O", "free_energy_at_25_C_kJ_per_mol": {"ωB97M-V": 34.9, "PBE0-D3(BJ)": 50.1, "r²SCAN-D4": 36.5, "LC-ωPBE-D3(BJ)": 40.2, "ωB97M-V in C-PCM": 34.9}, "energy_without_thermal_terms_by_ωB97M-V_kJ_per_mol": -62.9, "centre": "Si6", "centre's_charge": 1.87, "centre's_neighbours": [{"atoms": "Si6–O5", "group": "O(Ti), which leaves", "length_ang": 1.835, "bond_order": 0.47, "charge": -0.7, "hydrogen_bonds_accepted": 0}, {"atoms": "Si6–O7", "group": "OH", "length_ang": 1.724, "bond_order": 0.62, "charge": -0.96, "hydrogen_bonds_accepted": 0, "angle_from_the_leaving_atom": 177}, {"atoms": "Si6–O8", "group": "OH", "length_ang": 1.674, "bond_order": 0.71, "charge": -0.92, "hydrogen_bonds_accepted": 0, "angle_from_the_leaving_atom": 89}, {"atoms": "Si6–O9", "group": "OH", "length_ang": 1.713, "bond_order": 0.61, "charge": -0.85, "hydrogen_bonds_accepted": 2, "angle_from_the_leaving_atom": 86}, {"atoms": "Si6–O13", "group": "OH", "length_ang": 1.694, "bond_order": 0.65, "charge": -0.87, "hydrogen_bonds_accepted": 1, "angle_from_the_leaving_atom": 86}]}, {"point": "saddle 2", "what": "Between the two ends of its descents, Si6–O5 breaks.", "unstable_mode_per_cm": "172i", "that_mode_mostly_changes": ["O5–Si6"], "free_energy_at_25_C_kJ_per_mol": {"ωB97M-V": 40.1, "PBE0-D3(BJ)": 59.7, "r²SCAN-D4": 47.5, "LC-ωPBE-D3(BJ)": 48.0, "ωB97M-V in C-PCM": 35.8}, "energy_without_thermal_terms_by_ωB97M-V_kJ_per_mol": -48.0, "centre": "Si6", "centre's_charge": 1.91, "centre's_neighbours": [{"atoms": "Si6–O5", "group": "O(Ti), which leaves", "length_ang": 2.256, "bond_order": 0.23, "charge": -0.64, "hydrogen_bonds_accepted": 0}, {"atoms": "Si6–O7", "group": "OH", "length_ang": 1.643, "bond_order": 0.75, "charge": -0.91, "hydrogen_bonds_accepted": 0, "angle_from_the_leaving_atom": 81}, {"atoms": "Si6–O8", "group": "OH", "length_ang": 1.673, "bond_order": 0.67, "charge": -0.86, "hydrogen_bonds_accepted": 2, "angle_from_the_leaving_atom": 80}, {"atoms": "Si6–O9", "group": "OH", "length_ang": 1.668, "bond_order": 0.69, "charge": -0.87, "hydrogen_bonds_accepted": 1, "angle_from_the_leaving_atom": 80}, {"atoms": "Si6–O13", "group": "OH", "length_ang": 1.672, "bond_order": 0.69, "charge": -0.94, "hydrogen_bonds_accepted": 0, "angle_from_the_leaving_atom": 177}]}, {"point": "the products' complex", "molecules": "TiH₉O₆⁺ + SiH₄O₄ + H₂O", "free_energy_at_25_C_kJ_per_mol": {"ωB97M-V": 11.6, "PBE0-D3(BJ)": 25.9, "r²SCAN-D4": 19.4, "LC-ωPBE-D3(BJ)": 17.4, "ωB97M-V in C-PCM": 7.2}, "energy_without_thermal_terms_by_ωB97M-V_kJ_per_mol": -70.9, "centre": "Si6", "centre's_charge": 1.97, "centre's_neighbours": [{"atoms": "Si6–O5", "group": "O(Ti), which leaves", "length_ang": 3.516, "bond_order": 0, "charge": -0.64, "hydrogen_bonds_accepted": 1}, {"atoms": "Si6–O7", "group": "OH", "length_ang": 1.619, "bond_order": 0.79, "charge": -0.94, "hydrogen_bonds_accepted": 0}, {"atoms": "Si6–O8", "group": "OH", "length_ang": 1.648, "bond_order": 0.71, "charge": -0.89, "hydrogen_bonds_accepted": 1}, {"atoms": "Si6–O9", "group": "OH", "length_ang": 1.649, "bond_order": 0.7, "charge": -0.88, "hydrogen_bonds_accepted": 1}, {"atoms": "Si6–O13", "group": "OH", "length_ang": 1.627, "bond_order": 0.78, "charge": -0.91, "hydrogen_bonds_accepted": 0}]}], "barrier": {"at_25_C_kJ_per_mol": {"ωB97M-V": 53.6, "PBE0-D3(BJ)": 59.7, "r²SCAN-D4": 47.5, "LC-ωPBE-D3(BJ)": 51.3, "ωB97M-V in C-PCM": 52.5}, "range_over_the_methods_kJ_per_mol": 12.2, "that_range_as_percent_of_ωB97M-V's_barrier": 23, "by_ωB97M-V_it_runs": "from the reactants' complex to saddle 1", "its_parts_by_ωB97M-V_kJ_per_mol": {"energy_in_a_vacuum": 94.7, "the_continuum": -39.6, "zero_point_energy": -9.7, "thermal_enthalpy": -6.4, "minus_T_times_entropy": 14.6}, "the_same_rise_by_the_structures'_B3LYP-D4_kJ_per_mol": 74.7}, "rates": [{"celsius": 25, "barrier_by_ωB97M-V_kJ_per_mol": 53.6, "log10_of_the_rate_per_second_with_1_mol_per_L_of_etchant": {"ωB97M-V": 3.4, "PBE0-D3(BJ)": 2.3, "r²SCAN-D4": 4.5, "LC-ωPBE-D3(BJ)": 3.8, "ωB97M-V in C-PCM": 3.6}}, {"celsius": 80, "barrier_by_ωB97M-V_kJ_per_mol": 58.6, "log10_of_the_rate_per_second_with_1_mol_per_L_of_etchant": {"ωB97M-V": 4.2, "PBE0-D3(BJ)": 2.2, "r²SCAN-D4": 4.0, "LC-ωPBE-D3(BJ)": 3.8, "ωB97M-V in C-PCM": 4.7}}, {"celsius": 160, "barrier_by_ωB97M-V_kJ_per_mol": 78.5, "log10_of_the_rate_per_second_with_1_mol_per_L_of_etchant": {"ωB97M-V": 3.5, "PBE0-D3(BJ)": 2.2, "r²SCAN-D4": 3.6, "LC-ωPBE-D3(BJ)": 3.2, "ωB97M-V in C-PCM": 4.3}}], "another_path": {"mechanism": "associative: the centre takes a new group, and the bond breaks afterwards", "points": ["the reactants' complex", {"point": "saddle 3", "what": "Between the two ends of its descents, Si6–O13 forms, H16 moves from O4 to O7 and H20 moves from O3 to O4.", "unstable_mode_per_cm": "582i", "that_mode_mostly_changes": ["O7–H16", "O4–H16"], "free_energy_at_25_C_kJ_per_mol": {"ωB97M-V": 49.4, "PBE0-D3(BJ)": 57.1, "r²SCAN-D4": 39.7, "LC-ωPBE-D3(BJ)": 54.1, "ωB97M-V in C-PCM": 39.4}, "energy_without_thermal_terms_by_ωB97M-V_kJ_per_mol": -32.0, "centre": "Si6", "centre's_charge": 1.89, "centre's_neighbours": [{"atoms": "Si6–O5", "group": "O(Ti), which leaves", "length_ang": 1.638, "bond_order": 0.72, "charge": -0.88, "hydrogen_bonds_accepted": 0}, {"atoms": "Si6–O7", "group": "OH", "length_ang": 1.784, "bond_order": 0.51, "charge": -0.78, "hydrogen_bonds_accepted": 1, "angle_from_the_leaving_atom": 95}, {"atoms": "Si6–O8", "group": "OH", "length_ang": 1.646, "bond_order": 0.76, "charge": -0.9, "hydrogen_bonds_accepted": 0, "angle_from_the_leaving_atom": 122}, {"atoms": "Si6–O9", "group": "OH", "length_ang": 1.669, "bond_order": 0.69, "charge": -0.89, "hydrogen_bonds_accepted": 1, "angle_from_the_leaving_atom": 115}, {"atoms": "Si6–O13", "group": "OH₂", "length_ang": 1.981, "bond_order": 0.35, "charge": -0.71, "hydrogen_bonds_accepted": 0, "angle_from_the_leaving_atom": 86}], "other_changing_bonds": [{"atoms": "O3–H20", "length_ang": 1.552, "bond_order": 0.17}, {"atoms": "O4–H16", "length_ang": 1.195, "bond_order": 0.43}, {"atoms": "O4–H20", "length_ang": 1.027, "bond_order": 0.66}, {"atoms": "O7–H16", "length_ang": 1.223, "bond_order": 0.4}]}, {"point": "intermediate 2", "what": "an adduct", "molecules": "SiTiH₉O₈⁺ + 3 H₂O", "free_energy_at_25_C_kJ_per_mol": {"ωB97M-V": 46.0, "PBE0-D3(BJ)": 44.9, "r²SCAN-D4": 42.6, "LC-ωPBE-D3(BJ)": 47.4, "ωB97M-V in C-PCM": 42.3}, "energy_without_thermal_terms_by_ωB97M-V_kJ_per_mol": -30.3, "centre": "Si6", "centre's_charge": 1.9, "centre's_neighbours": [{"atoms": "Si6–O5", "group": "O(Ti), which leaves", "length_ang": 1.641, "bond_order": 0.7, "charge": -0.86, "hydrogen_bonds_accepted": 0}, {"atoms": "Si6–O7", "group": "OH", "length_ang": 1.647, "bond_order": 0.74, "charge": -0.91, "hydrogen_bonds_accepted": 0, "angle_from_the_leaving_atom": 119}, {"atoms": "Si6–O8", "group": "OH₂", "length_ang": 1.856, "bond_order": 0.44, "charge": -0.71, "hydrogen_bonds_accepted": 0, "angle_from_the_leaving_atom": 92}, {"atoms": "Si6–O9", "group": "OH", "length_ang": 1.647, "bond_order": 0.74, "charge": -0.91, "hydrogen_bonds_accepted": 0, "angle_from_the_leaving_atom": 118}, {"atoms": "Si6–O13", "group": "OH₂", "length_ang": 1.897, "bond_order": 0.4, "charge": -0.7, "hydrogen_bonds_accepted": 0, "angle_from_the_leaving_atom": 89}], "imaginary_modes_counted_as_real_per_cm": ["4i"]}, {"point": "saddle 4", "what": "Between the two ends of its descents, H21 moves from O7 to O10.", "unstable_mode_per_cm": "501i", "that_mode_mostly_changes": ["O7–H21", "O10–H21"], "free_energy_at_25_C_kJ_per_mol": {"ωB97M-V": 50.4, "PBE0-D3(BJ)": 51.6, "r²SCAN-D4": 40.7, "LC-ωPBE-D3(BJ)": 51.9, "ωB97M-V in C-PCM": 42.2}, "energy_without_thermal_terms_by_ωB97M-V_kJ_per_mol": -23.2, "centre": "Si6", "centre's_charge": 1.9, "centre's_neighbours": [{"atoms": "Si6–O5", "group": "O(Ti), which leaves", "length_ang": 1.644, "bond_order": 0.69, "charge": -0.83, "hydrogen_bonds_accepted": 0}, {"atoms": "Si6–O7", "group": "OH", "length_ang": 1.781, "bond_order": 0.51, "charge": -0.78, "hydrogen_bonds_accepted": 1, "angle_from_the_leaving_atom": 92}, {"atoms": "Si6–O8", "group": "OH", "length_ang": 1.653, "bond_order": 0.74, "charge": -0.91, "hydrogen_bonds_accepted": 0, "angle_from_the_leaving_atom": 119}, {"atoms": "Si6–O9", "group": "OH", "length_ang": 1.657, "bond_order": 0.73, "charge": -0.92, "hydrogen_bonds_accepted": 0, "angle_from_the_leaving_atom": 118}, {"atoms": "Si6–O13", "group": "OH₂", "length_ang": 1.959, "bond_order": 0.36, "charge": -0.71, "hydrogen_bonds_accepted": 0, "angle_from_the_leaving_atom": 89}], "other_changing_bonds": [{"atoms": "O7–H21", "length_ang": 1.227, "bond_order": 0.4}, {"atoms": "O10–H21", "length_ang": 1.186, "bond_order": 0.44}], "other_imaginary_modes_counted_as_real_per_cm": ["12i"]}, {"point": "intermediate 3", "what": "an adduct", "molecules": "SiTiH₁₃O₁₀⁺ + H₂O", "free_energy_at_25_C_kJ_per_mol": {"ωB97M-V": 29.8, "PBE0-D3(BJ)": 44.3, "r²SCAN-D4": 30.5, "LC-ωPBE-D3(BJ)": 38.0, "ωB97M-V in C-PCM": 19.9}, "energy_without_thermal_terms_by_ωB97M-V_kJ_per_mol": -60.4, "centre": "Si6", "centre's_charge": 1.88, "centre's_neighbours": [{"atoms": "Si6–O5", "group": "O(Ti), which leaves", "length_ang": 1.66, "bond_order": 0.68, "charge": -0.83, "hydrogen_bonds_accepted": 0}, {"atoms": "Si6–O7", "group": "OH₂", "length_ang": 2.013, "bond_order": 0.33, "charge": -0.71, "hydrogen_bonds_accepted": 0, "angle_from_the_leaving_atom": 88}, {"atoms": "Si6–O8", "group": "OH", "length_ang": 1.656, "bond_order": 0.74, "charge": -0.91, "hydrogen_bonds_accepted": 0, "angle_from_the_leaving_atom": 120}, {"atoms": "Si6–O9", "group": "OH", "length_ang": 1.672, "bond_order": 0.69, "charge": -0.89, "hydrogen_bonds_accepted": 1, "angle_from_the_leaving_atom": 114}, {"atoms": "Si6–O13", "group": "OH", "length_ang": 1.727, "bond_order": 0.6, "charge": -0.89, "hydrogen_bonds_accepted": 1, "angle_from_the_leaving_atom": 93}]}, {"point": "saddle 5", "what": "Between the two ends of its descents, H24 moves from O13 to O11 and H25 moves from O11 to O1.", "unstable_mode_per_cm": "402i", "that_mode_mostly_changes": ["O11–H24", "O13–H24"], "free_energy_at_25_C_kJ_per_mol": {"ωB97M-V": 46.8, "PBE0-D3(BJ)": 57.8, "r²SCAN-D4": 42.2, "LC-ωPBE-D3(BJ)": 49.4, "ωB97M-V in C-PCM": 44.7}, "energy_without_thermal_terms_by_ωB97M-V_kJ_per_mol": -33.4, "centre": "Si6", "centre's_charge": 1.88, "centre's_neighbours": [{"atoms": "Si6–O5", "group": "O(Ti), which leaves", "length_ang": 1.774, "bond_order": 0.53, "charge": -0.74, "hydrogen_bonds_accepted": 0}, {"atoms": "Si6–O7", "group": "OH", "length_ang": 1.723, "bond_order": 0.62, "charge": -0.96, "hydrogen_bonds_accepted": 0, "angle_from_the_leaving_atom": 175}, {"atoms": "Si6–O8", "group": "OH", "length_ang": 1.674, "bond_order": 0.71, "charge": -0.92, "hydrogen_bonds_accepted": 0, "angle_from_the_leaving_atom": 91}, {"atoms": "Si6–O9", "group": "OH", "length_ang": 1.689, "bond_order": 0.66, "charge": -0.87, "hydrogen_bonds_accepted": 1, "angle_from_the_leaving_atom": 88}, {"atoms": "Si6–O13", "group": "OH₂", "length_ang": 1.753, "bond_order": 0.53, "charge": -0.75, "hydrogen_bonds_accepted": 0, "angle_from_the_leaving_atom": 86}], "other_changing_bonds": [{"atoms": "O1–H25", "length_ang": 1.588, "bond_order": 0.15}, {"atoms": "O11–H24", "length_ang": 1.254, "bond_order": 0.38}, {"atoms": "O13–H24", "length_ang": 1.163, "bond_order": 0.45}]}, "intermediate 1", "saddle 2", "the products' complex"], "barrier_at_25_C_kJ_per_mol": {"ωB97M-V": 59.2, "PBE0-D3(BJ)": 59.7, "r²SCAN-D4": 47.5, "LC-ωPBE-D3(BJ)": 57.4, "ωB97M-V in C-PCM": 59.4}}, "net_reaction": {"about": "That bond's reaction with the neutral reagent, between separate molecules in the continuum with no explicit water, each at 1 mol/L but for water, which is pure. Against eight measured equilibria, ωB97M-V's net reactions are 28 kJ/mol (109%) too favourable for the four in which HF replaces a borate's OH, and 6 (47%) off on average for the rest.", "smiles": "O + O[Si](O)(O)[O][Ti]([OH])([OH])[OH] >> O[Si](O)(O)O + [OH][Ti]([OH])([OH])[OH]", "free_energy_at_25_C_kJ_per_mol": {"ωB97M-V": 3.1, "PBE0-D3(BJ)": 5.1, "r²SCAN-D4": 3.7, "LC-ωPBE-D3(BJ)": 4.8, "CCSD(T)": 8.7, "ωB97M-V in C-PCM": 2.5}, "energy_without_thermal_terms_by_ωB97M-V_kJ_per_mol": 30.6}, "other_saddles_or_held_points": {"about": "These are the structures' own B3LYP-D4 energies, with no thermal terms, above the reactants' complex. None is on the paths above.", "list": [{"between": ["the reactants' complex", "intermediate 3"], "is_a_saddle": true, "energy_kJ_per_mol": 66.1, "changing_bonds_ang": ["Si–O 2.26"]}]}, "starts_in_the_search": 9386, "series": ["Si(OH)₃ bound to a metal through O, in which what changes is the group that leaves", "Si(OH)₃–OTi(OH)₃ with each etchant"], "structures_ang": {"the separate cluster": ["O 0.521 -0.227 -2.953", "Si -0.075 0.520 -1.628", "O 0.066 2.094 -2.047", "O -1.636 0.092 -1.358", "O 0.772 0.167 -0.277", "Ti 0.505 -0.461 1.419", "O 1.384 -2.027 1.698", "O -1.304 -0.715 1.428", "O 1.057 0.700 2.686", "H 0.491 -1.194 -2.992", "H -0.253 2.767 -1.428", "H -1.828 -0.224 -0.451", "H 1.195 -2.852 1.221", "H -1.922 -0.311 2.059", "H 1.029 1.670 2.623"], "the reactants' complex": ["O 0.753 -1.553 1.879", "Ti -0.391 0.197 1.651", "O 0.010 0.957 3.044", "O -2.112 1.066 -1.582", "O 0.782 0.890 0.353", "Si 1.571 1.200 -0.997", "O 0.482 1.726 -2.117", "O 2.689 2.395 -0.891", "O 2.299 -0.208 -1.467", "O -1.971 1.420 1.016", "O 1.074 -2.469 -0.565", "O -1.402 -1.236 -0.140", "O -1.985 -0.978 2.550", "H 0.982 -2.007 1.014", "H 1.572 -1.469 2.392", "H -2.798 1.400 -2.180", "H -2.121 1.418 0.024", "H 3.485 2.242 -0.358", "H 2.914 -0.201 -2.216", "H -1.813 -1.379 3.418", "H -1.245 1.380 -1.932", "H -1.961 2.344 1.313", "H 1.617 -1.770 -1.000", "H -2.298 -1.691 1.968", "H 1.443 -3.324 -0.832", "H -1.700 -0.630 -0.848", "H 0.789 2.042 -2.980", "H -0.667 -1.762 -0.516"], "saddle 1": ["O 1.944 -1.204 0.700", "Ti 0.270 -1.310 -0.375", "O 0.773 -2.292 -1.795", "O -1.732 -1.359 -0.913", "O 0.589 0.362 -0.870", "Si 0.788 1.896 -0.175", "O -0.623 2.572 -0.938", "O 0.053 2.010 1.345", "O 1.782 3.015 -0.911", "O -0.106 -3.169 0.672", "O -2.775 0.985 -0.987", "O -0.670 -0.626 1.457", "O 2.263 1.177 0.702", "H 2.015 -1.674 1.545", "H 0.597 -3.228 -1.987", "H -2.193 -0.443 -0.938", "H -0.474 2.920 -1.828", "H -0.773 2.519 1.331", "H 2.722 2.896 -0.716", "H -1.997 1.613 -0.958", "H -1.629 -0.753 1.539", "H 0.407 -3.952 0.410", "H -0.498 0.338 1.619", "H -3.304 1.188 -0.200", "H 2.187 -0.066 0.806", "H -0.137 -3.171 1.643", "H 2.462 1.569 1.565", "H -1.941 -1.814 -1.744"], "intermediate 1": ["O 2.345 0.475 0.603", "Ti 0.702 -0.741 0.966", "O 1.707 2.166 -1.265", "O -1.117 -1.548 1.601", "O 0.028 -0.739 -0.616", "Si -1.355 -0.209 -1.698", "O -2.716 0.260 -2.647", "O -0.554 -0.877 -3.008", "O -0.949 1.387 -1.229", "O 1.036 -0.467 3.105", "O -0.201 1.170 1.309", "O 1.728 -2.240 1.036", "O -2.346 -1.083 -0.637", "H 3.182 0.021 0.414", "H 0.756 1.927 -1.377", "H -1.522 -1.253 2.432", "H -2.501 0.578 -3.534", "H 0.316 -1.240 -2.791", "H -1.567 2.054 -1.565", "H -0.541 1.488 0.429", "H 0.410 0.049 3.639", "H 1.267 -1.249 3.632", "H 2.186 1.149 -0.142", "H 0.324 1.887 1.699", "H 2.123 1.990 -2.123", "H 2.326 -2.473 1.764", "H -3.291 -1.060 -0.851", "H -1.778 -1.423 0.853"], "saddle 2": ["O -0.631 -1.759 2.899", "Ti -0.984 -0.745 0.836", "O -0.072 2.924 0.826", "O 1.153 -0.195 1.373", "O -0.823 0.007 -0.644", "Si 0.727 0.453 -2.221", "O -0.598 1.061 -2.981", "O 1.379 1.276 -0.920", "O 0.866 -1.206 -2.124", "O -1.412 0.980 1.914", "O 0.002 -2.440 0.055", "O -2.674 -1.468 0.919", "O 1.911 0.844 -3.336", "H 0.268 -2.057 3.114", "H -0.622 3.564 0.348", "H 1.434 0.400 0.638", "H -1.429 0.923 -2.503", "H 2.212 1.733 -1.127", "H 1.582 -1.578 -2.663", "H 0.666 -2.891 0.600", "H -1.313 0.962 2.880", "H -0.927 1.797 1.561", "H -1.212 -2.512 3.095", "H 0.444 -2.139 -0.789", "H 0.412 2.423 0.132", "H -3.317 -1.374 0.198", "H 1.708 0.695 -4.270", "H 1.248 0.322 2.188"], "the products' complex": ["O 0.468 -2.715 2.082", "Ti -1.424 0.365 0.477", "O -0.759 -0.317 2.741", "O 0.531 1.268 0.817", "O -1.574 0.946 -1.064", "Si 1.516 0.525 -2.687", "O 0.048 1.018 -3.159", "O 2.116 1.390 -1.420", "O 1.350 -1.008 -2.102", "O -2.003 2.140 1.555", "O -0.435 -1.370 -0.057", "O -3.051 -0.404 0.918", "O 2.586 0.649 -3.906", "H 0.078 -3.584 2.269", "H -1.528 -0.406 3.324", "H 1.031 0.946 1.583", "H -0.649 1.030 -2.444", "H 2.403 2.306 -1.566", "H 2.147 -1.506 -1.863", "H -0.044 -1.940 0.657", "H -2.554 2.012 2.345", "H -1.284 2.741 1.816", "H 1.425 -2.827 2.208", "H 0.217 -1.312 -0.800", "H -0.340 -1.205 2.719", "H -3.790 -0.387 0.290", "H 2.358 0.319 -4.789", "H 1.161 1.326 0.057"], "saddle 3": ["O 0.904 -1.406 1.724", "Ti -0.386 -1.394 0.306", "O -1.110 -1.443 -1.463", "O -1.597 0.918 -2.375", "O -0.793 0.359 0.635", "Si -0.096 1.838 0.739", "O -0.958 2.509 -0.671", "O -0.690 3.016 1.724", "O 1.399 1.969 0.008", "O 0.575 -3.315 -0.223", "O -1.756 -2.287 1.136", "O 1.496 -0.705 -0.849", "O 0.893 1.105 2.291", "H 1.731 -1.907 1.684", "H -0.787 -2.045 -2.150", "H -1.282 1.715 -1.542", "H -1.699 3.106 -0.482", "H -0.460 2.956 2.662", "H 1.404 2.486 -0.812", "H -1.399 -0.035 -2.049", "H 1.462 -3.239 -0.614", "H 0.069 -3.881 -0.829", "H 1.716 0.220 -0.602", "H -1.685 -2.520 2.075", "H 1.026 0.099 2.176", "H 1.324 -0.674 -1.803", "H 1.763 1.495 2.479", "H -1.062 1.062 -3.174"], "intermediate 2": ["O 0.480 -2.430 0.718", "Ti -0.020 -0.935 1.572", "O -1.583 -1.176 2.517", "O 1.383 -0.291 2.587", "O -0.373 0.350 0.380", "Si -0.385 1.030 -1.113", "O -0.115 2.649 -1.250", "O 1.408 0.638 -1.387", "O -0.736 0.074 -2.407", "O -3.471 0.289 1.044", "O 2.864 1.145 0.693", "O 1.795 -1.981 -1.668", "O -2.220 1.451 -0.879", "H 0.959 -2.393 -0.149", "H -1.828 -1.998 2.973", "H 1.943 -0.857 3.143", "H 0.771 2.925 -1.528", "H 2.005 0.874 -0.593", "H -1.671 0.006 -2.645", "H 2.889 2.086 0.926", "H -2.878 -0.280 1.589", "H -2.718 0.982 -0.111", "H 2.729 -2.246 -1.680", "H -4.171 -0.300 0.721", "H 1.404 -2.377 -2.464", "H 1.583 -0.331 -1.577", "H -2.446 2.396 -0.857", "H 2.402 0.699 1.443"], "saddle 4": ["O -1.976 -1.558 0.199", "Ti -0.689 -0.888 -0.929", "O 0.778 -1.998 -1.321", "O -1.187 0.406 -2.174", "O 0.186 0.187 0.207", "Si 0.667 1.000 1.553", "O 2.061 -0.083 1.787", "O 1.649 2.320 1.387", "O -0.055 0.630 2.998", "O 2.882 -1.555 0.061", "O -1.239 2.887 -1.117", "O -1.810 -2.236 -2.351", "O -0.855 2.214 1.340", "H -1.947 -1.335 1.143", "H 0.705 -2.758 -1.919", "H -1.825 0.207 -2.877", "H 2.794 0.253 2.328", "H 1.216 3.185 1.363", "H 0.385 -0.069 3.502", "H -1.685 1.872 1.711", "H 2.488 -0.834 0.915", "H 2.079 -1.803 -0.523", "H 3.204 -2.378 0.466", "H -2.095 3.308 -1.293", "H -1.426 -2.358 -3.235", "H -1.984 -3.130 -2.015", "H -1.054 2.505 0.380", "H -1.269 2.010 -1.585"], "intermediate 3": ["O 1.802 -1.380 1.016", "Ti 0.121 -1.390 -0.316", "O 0.979 -2.468 -1.501", "O -1.602 -1.416 -0.991", "O 0.647 0.267 -0.790", "Si 1.029 1.748 -0.144", "O -0.542 2.498 -1.155", "O 1.845 2.867 -1.052", "O 0.156 2.136 1.228", "O -0.367 -3.144 0.859", "O -2.707 1.056 -1.002", "O -0.797 -0.506 1.539", "O 2.380 1.131 0.738", "H 1.675 -1.693 1.925", "H 0.588 -3.256 -1.911", "H -2.170 -2.201 -0.940", "H -1.391 1.942 -1.137", "H 2.805 2.850 -0.918", "H -0.633 2.685 1.107", "H -0.351 2.694 -2.086", "H -1.767 -0.501 1.493", "H 0.279 -3.870 0.844", "H -0.540 0.436 1.666", "H -3.304 1.167 -1.758", "H 2.159 -0.439 1.064", "H -0.604 -3.009 1.792", "H 2.709 1.678 1.466", "H -2.398 0.115 -1.039"], "saddle 5": ["O 0.154 0.789 -2.325", "Ti 0.786 1.095 -0.572", "O 2.587 1.365 -0.822", "O 0.591 3.271 -0.920", "O 0.658 -0.523 0.046", "Si 0.108 -1.777 1.175", "O -0.560 -2.947 2.248", "O 1.497 -2.674 0.916", "O -0.035 -0.572 2.350", "O 0.819 1.734 1.478", "O -1.483 -1.220 -2.209", "O -1.412 1.509 -0.160", "O -1.230 -2.003 0.063", "H 0.002 1.527 -2.935", "H 3.242 0.768 -0.428", "H 1.309 3.837 -0.591", "H -0.371 -3.867 2.017", "H 2.107 -2.275 0.279", "H -0.322 -0.882 3.221", "H -1.210 -1.912 -2.834", "H 0.327 2.529 1.737", "H 0.462 0.963 2.008", "H -1.717 1.314 0.741", "H -1.333 -1.631 -1.034", "H -0.860 -0.432 -2.353", "H -1.998 1.006 -0.749", "H -1.879 -2.685 0.296", "H -0.239 3.692 -0.643"]}, "run_times": ["search by a learned potential (OrbMol-v2) plus a model of solvation (28 atoms): 626 s on 32 vCPUs (AMD EPYC).", "convergence of saddles, with the descents to their ends, by B3LYP-D4 in C-PCM water, in PySCF, 13 runs (28 atoms): 365 to 1,515 s each on 16 vCPUs (AMD EPYC, Intel Xeon).", "relaxation of the lowest candidates by B3LYP-D4 in C-PCM water, in PySCF, 12 runs (28 atoms): 106 to 816 s each on 16 vCPUs (AMD EPYC, Intel Xeon).", "search by a learned potential (OrbMol-v2) plus a model of solvation, 5 runs (13 to 28 atoms): 116 to 1,876 s each on 16 vCPUs (AMD EPYC, Intel Xeon).", "vibrations by B3LYP-D4 in C-PCM water, in PySCF, 13 runs (28 atoms): 567 to 857 s each on 32 vCPUs (AMD EPYC, Intel Xeon).", "def2-TZVPD single points in PySCF, in four functionals in SMD water, and in ωB97M-V also in C-PCM and a vacuum, 24 runs (28 atoms): 682 to 1,239 s each on 8 vCPUs (AMD EPYC, Intel Xeon).", "relaxation of the lowest candidates by B3LYP-D4 in C-PCM water, in PySCF (15 atoms): 236 s on 8 vCPUs (AMD EPYC).", "vibrations by B3LYP-D4 in C-PCM water, in PySCF (15 atoms): 231 s on 16 vCPUs (AMD EPYC).", "relaxation of the lowest candidates by B3LYP-D4 in C-PCM water, in PySCF, 4 runs (3 to 13 atoms): 17 to 163 s each on 4 vCPUs (AMD EPYC).", "vibrations by B3LYP-D4 in C-PCM water, in PySCF, 4 runs (3 to 13 atoms): 7 to 149 s each on 4 vCPUs (AMD EPYC, Intel Xeon).", "search by a learned potential (OrbMol-v2) plus a model of solvation, 3 runs (3 to 9 atoms): 10 to 208 s each on 4 vCPUs (AMD EPYC, Intel Xeon).", "def2-TZVPD single points in PySCF, in four functionals in SMD water, and in ωB97M-V also in C-PCM and a vacuum, 5 runs (3 to 15 atoms): 18 to 328 s each on 4 vCPUs (AMD EPYC, Intel Xeon)."]}